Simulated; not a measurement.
{"formula": "K2ScCrO4", "space_group": "P2/m", "property": "magnetic ground state among collinear orders", "method": {"name": "r²SCAN+U (U = 1 eV on Cr)", "program": "dft", "known_error": "On oxides and halides with a U in our tests, it told rightly whether a magnet has a net moment or is an antiferromagnet in 158 of 184, missed measured ordered moments by 0.3 μB on average, and gave an order to 10 of 11 that really have none. Its competing phases and elements may have used any of our builds. Put on one zero, their energies agreed within 0.13 meV per atom in nine of ten, but about one magnetic run in fifty ended in another state."}, "notes": ["The moments are spins alone, and a site's is that within a sphere whose radius is about 0.4 of its atom's shortest bond.", "In our tests on oxides, the gap in r²SCAN with a U missed measured ones by 0.5 eV on average, and was about as often too wide as too narrow."], "caution": "Some of these results are doubtful; see the notes after them.", "values": {"magnetic_order": "antiferromagnetic", "kind_of_order_is_decided_in_this_method": true, "net_moment_μB_per_formula_unit": 0.0, "site_moments_μB": {"Cr": [2.52, -2.52]}, "list_of_orders": [{"order": "the ground state's order (spins opposed in none of the Cr–Cr pairs at 3.14 Å, all at 5.40 Å, none at 6.28 Å and all at 6.31 Å)", "energy_meV_per_magnetic_atom": -1.1}, {"order": "spins opposed in none of the Cr–Cr pairs at 3.14 Å, all at 5.40 Å, none at 6.28 Å and half at 6.31 Å", "energy_meV_per_magnetic_atom": -1.1}, {"order": "spins opposed in none of the Cr–Cr pairs at 3.14 Å, all at 5.40 Å, none at 6.28 Å and none at 6.31 Å", "energy_meV_per_magnetic_atom": -1.1}, {"order": "spins opposed in none of the Cr–Cr pairs at 3.14 Å, none at 5.40 Å, none at 6.28 Å and all at 6.31 Å", "energy_meV_per_magnetic_atom": -0.2}, {"order": "parallel spins", "energy_meV_per_magnetic_atom": 0}, {"order": "spins opposed in all of the Cr–Cr pairs at 3.14 Å, none at 5.40 Å, none at 6.28 Å and none at 6.31 Å", "energy_meV_per_magnetic_atom": 5.5}]}, "structure": {"cell": {"a": 5.404, "b": 3.141, "c": 6.313, "beta": 106.78}, "sites": [["K", "1a", 0, 0, 0], ["K", "1e", 0.5, 0.5, 0], ["Sc", "1f", 0, 0.5, 0.5], ["Cr", "1g", 0.5, 0, 0.5], ["O", "2m", 0.2342, 0, 0.677], ["O", "2n", 0.2851, 0.5, 0.3267]], "relaxed_in": "r²SCAN+U (U = 1 eV on Cr)", "starting_structure": "a calculated one from the Alexandria database"}, "ground_state": {"method": "r²SCAN+U", "program": "dft", "energy_above_hull_meV_per_atom": 23}, "notes_on_the_results": {"notes": ["By their coarse meshes of k-points, the list's energies can be several meV off.", "Spins are parallel out to 3.14 Å, and opposed in all of the Cr–Cr pairs at 5.40 Å and in all at 6.25 Å. The spins form alternating (1 0 −1) layers, 4.6 Å apart.", "This is the lowest state found from 11 collinear starts. The list's distances and energies, per Cr, are from rougher runs with fewer k-points, on the structure relaxed from parallel spins. With the full k-points, and relaxed only where that promised a gain, this state lies 1.1 meV per Cr below parallel spins. Relaxing this order promised next to no gain, so its structure is the one to which the parallel start relaxed. The list leaves out further states, from +2.0 up."]}}